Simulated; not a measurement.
{"formula": "Rb3AuPb4", "space_group": "Pmmn", "property": "relaxed structure and formation energy", "method": {"name": "r²SCAN", "program": "our DFT code", "known_error": "On alloys and other crystals with few anions or none in our tests, it missed measured formation enthalpies by 0.05 eV per atom and volumes by 1.5% on average. Its competing phases and elements may have used one too. Put on one zero, their energies agreed within 0.13 meV per atom in nine of ten, but about one magnetic run in fifty ended in another state."}, "notes": ["The values with spin–orbit coupling rest on a further run, with no atom moved. All the others leave it out. In our tests on six compounds, our DFT code and VASP differed by 0.01 eV per atom on average in the coupling's effect on the formation energy.", "The hull is built from a list of measured and predicted phases of these elements, in the same method. Most of those were relaxed by a learned potential and then loosely by DFT, which in a few left the potential's cell as it was.", "In our tests the cohesive energies of 22 transition metals missed by 0.4 eV per atom on average, and a compound carries its elements' errors in proportion.", "Without spin–orbit coupling, which lowers free atoms of Tl, Pb, Bi and Po, the cohesive energy is too high.", "A label such as Rb1 counts that element's sites, in the structure's order.", "The formation energy is relative to bcc Rb, fcc Au and fcc Pb.", "Our list of phases has no other structure of this formula, so none was compared.", "Without spin–orbit coupling, the gap in r²SCAN of a compound of Pb, Bi or Po can be far wider than the real one, as it is in PbTe and Bi₂Te₃."], "caution": "Some of these results are doubtful; see the notes after them.", "values": {"formation_energy_eV_per_atom": -0.367, "energy_above_hull_meV_per_atom": 0, "cohesive_energy_eV_per_atom": 2.48, "band_gap_eV": 0.54, "gap_is_direct": false, "least_direct_gap_eV": 0.78, "density_g_per_cm3": 6.41, "volume_Å3_per_atom": 41.51, "magnetic_order": "none", "formation_energy_with_spin_orbit_eV_per_atom": -0.38, "band_gap_with_spin_orbit_eV": 0.58, "least_direct_gap_with_spin_orbit_eV": 0.71, "dimensions_of_bonding": 3, "is_polar": false, "nearest_neighbours_Å": {"Au–Pb": 2.92, "Rb–Au": 3.49}, "neighbours": {"Rb1": "2 Au at 3.70 Å, 8 Pb (2 at 3.85, 2 at 4.07 and 4 at 4.22 Å) and 2 Rb at 4.24 Å", "Rb2": "1 Au at 3.49 Å, 8 Pb at 3.81 to 4.13 Å and 3 Rb (1 at 4.24 and 2 at 4.33 Å)", "Au": "4 Pb at 2.92 Å and 4 Rb (2 at 3.49 and 2 at 3.70 Å)", "Pb1": "1 Au at 2.92 Å, 3 Pb (2 at 3.09 and 1 at 3.24 Å) and 6 Rb at 3.81 to 4.22 Å", "Pb2": "1 Au at 2.92 Å, 3 Pb (2 at 3.09 and 1 at 3.28 Å) and 6 Rb at 3.85 to 4.07 Å [1 more Pb at 3.90 Å]"}, "lowest_mixture_of_other_formulas": [{"formula": "RbPb", "space_group": "I4_1/acd", "share_of_atoms": 0.5, "formation_energy_eV_per_atom": -0.366, "structure_is_from": "the Materials Project"}, {"formula": "RbAuPb2", "space_group": "Cmcm", "share_of_atoms": 0.5, "formation_energy_eV_per_atom": -0.298, "structure_is_from": "Alexandria"}], "energy_above_that_mixture_meV_per_atom": -35}, "structure": {"origin_choice": 2, "cell": {"a": 7.182, "b": 13.408, "c": 6.896}, "sites": [["Rb", "2a", 0.25, 0.25, 0.0528], ["Rb", "4e", 0.25, 0.0001, 0.6753], ["Au", "2b", 0.25, 0.75, 0.8159], ["Pb", "4e", 0.25, 0.6292, 0.1674], ["Pb", "4f", 0.5213, 0.25, 0.5351]], "relaxed_in": "r²SCAN", "before_relaxation": {"source": "a calculated one from the Materials Project", "space_group": "Pmmn", "origin_choice": 2, "cell": {"a": 7.172, "b": 15.672, "c": 6.982}, "sites": [["Rb", "2a", 0.25, 0.25, 0.0062], ["Rb", "4e", 0.25, 0.0559, 0.3959], ["Au", "2b", 0.25, 0.75, 0.7928], ["Pb", "4e", 0.25, 0.6457, 0.1401], ["Pb", "4f", 0.5204, 0.25, 0.5513]]}}, "notes_on_the_results": {"notes": ["DFT reaches this structure both by itself and after a learned potential has taken the relaxation's first steps. No distortion of lower symmetry was looked for, except any that an order of spins or orbitals brings, so the crystal may be unstable against one.", "With a gap as narrow as this crystal's, r²SCAN can put the wrong valley lowest, as it does in Ge.", "The crystal's relaxation moved far from the starting structure.", "The relaxed crystal is itself among the listed phases, one from Alexandria.", "No moments survive from a start with parallel spins.", "The band gap is indirect, from the zone-boundary point k = (0.5, 0.5, 0.5) to the zone-boundary point k = (0.5, 0.5, 0). The least direct gap lies at the zone-boundary point k = (0.5, 0.5, 0). Here k is in the reciprocal axes of the conventional cell.", "Spin–orbit coupling changes the gap little, and narrows the direct gaps little on average, so the bands are taken not to be inverted by it."]}, "run_times": {"relaxation_and_ground_state": ["Our DFT code, r²SCAN single point, 5 runs (16 atoms): from 15 s (18 k-points) to 41 s (64 k-points) on 4 vCPUs (AMD EPYC), summing to 2.7 min.", "Our DFT code, r²SCAN relaxation, 4 runs (16 atoms): from 7 s (18 k-points, 2 steps) to 31 s (36 k-points, 6 steps) on 16 vCPUs (AMD EPYC), summing to 78 s.", "Our DFT code, r²SCAN single point with band energies, 3 runs (16 atoms, 48 k-points): from 11 s (bands at 10 k-points) to 32 s (bands at 72 k-points) on 16 vCPUs (AMD EPYC), summing to 63 s.", "Our DFT code, r²SCAN+SOC single point with band energies, 2 runs (16 atoms, 18 k-points): 30 s (with a search for the band edges over many further k-points) and 35 s (bands at 11 k-points) on 16 vCPUs (AMD EPYC).", "Together these used 66 vCPU-minutes."]}}